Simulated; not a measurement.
{"formula": "C15H10ClFO3S", "space_group": "P-1", "property": "band gap", "method": {"name": "HSE06, without phonons or spin–orbit coupling, but for the values that name the coupling", "program": "dft", "known_error": "In our tests on crystals of molecules or rare-gas atoms, HSE06's gap was 2 to 4.6 eV narrower than our G₀W₀'s and 3.8 narrower than one measured band gap, though 0.3 above one edge of absorption."}, "notes": ["Coordinates of k are in the reciprocal axes of the conventional cell."], "values": {"band_gap_eV": 4.21, "gap_type": "indirect", "valence_top_at": "zone-boundary point k = (0.5, 0, 0.5)", "conduction_bottom_at": "zone-boundary point k = (0.5, 0.5, 0)", "least_direct_gap_eV": 4.25, "least_direct_gap_at": "zone-boundary point k = (0.5, 0.5, 0)", "band_gap_with_spin_orbit_eV": 4.21}, "structure": {"cell": {"a": 7.304, "b": 8.824, "c": 11.324, "alpha": 70.76, "beta": 79.05, "gamma": 69.35}, "sites": [["C", "2i", 0.0879, 0.3326, 0.3921], ["C", "2i", 0.1129, 0.3809, 0.2621], ["C", "2i", 0.1179, 0.1778, 0.9302], ["C", "2i", 0.1245, 0.1291, 0.8244], ["C", "2i", 0.1958, 0.3607, 0.4661], ["C", "2i", 0.2183, 0.0562, 0.0284], ["C", "2i", 0.2315, 0.9642, 0.8209], ["C", "2i", 0.2536, 0.4603, 0.2038], ["C", "2i", 0.3259, 0.8906, 0.0266], ["C", "2i", 0.3299, 0.9272, 0.2151], ["C", "2i", 0.3317, 0.4444, 0.4073], ["C", "2i", 0.3347, 0.8425, 0.9195], ["C", "2i", 0.3428, 0.9235, 0.3442], ["C", "2i", 0.3608, 0.4928, 0.2771], ["C", "2i", 0.3981, 0.8095, 0.1494], ["H", "2i", 0.0244, 0.3552, 0.209], ["H", "2i", 0.0375, 0.3046, 0.9357], ["H", "2i", 0.0446, 0.2182, 0.7454], ["H", "2i", 0.1737, 0.3202, 0.5673], ["H", "2i", 0.1948, 0.9611, 0.3901], ["H", "2i", 0.2805, 0.4952, 0.1024], ["H", "2i", 0.4147, 0.4708, 0.4631], ["H", "2i", 0.415, 1.0132, 0.3437], ["H", "2i", 0.4128, 0.7155, 0.914], ["H", "2i", 0.4248, 0.798, 0.3975], ["O", "2i", 0.2227, 0.0776, 0.1419], ["O", "2i", 0.3508, 0.418, 0.6964], ["O", "2i", 0.3645, 0.4582, 0.9024], ["S", "2i", 0.4639, 0.4013, 0.7941], ["Cl", "2i", 0.232, 0.9081, 0.6869], ["F", "2i", 0.0468, 0.7454, 0.5505]], "relaxed_in": "r²SCAN+rVV10", "starting_structure": "a measured one from the Crystallography Open Database"}, "ground_state": {"method": "r²SCAN+rVV10", "program": "dft", "energy_above_hull_meV_per_atom": 278, "band_gap_eV": 3.49, "magnetic_order": "none"}, "notes_on_the_results": {"notes": ["Spin–orbit coupling doesn't change the gap in r²SCAN on this structure, and so is taken not to change HSE06's."]}, "run_times": {"this_property": ["HSE06 single point with band energies (62 atoms, 12 k-points, bands at 6 k-points): 40 s on 32 vCPUs (Intel Xeon).", "r²SCAN single point, 2 runs (62 atoms): 15 s (18 k-points) and 29 s (60 k-points) on 16 vCPUs (Intel Xeon).", "r²SCAN single point with band energies, 3 runs (62 atoms, 18 k-points): from 17 s (bands at 15 k-points) to 62 s (bands at 96 k-points) on 16 vCPUs (Intel Xeon), summing to 2.1 min.", "r²SCAN+SOC single point with band energies (62 atoms, 18 k-points, with a search for the band edges over many further k-points): 17 s on 16 vCPUs (AMD EPYC).", "Together these used 71 vCPU-minutes.", "Of these, the runs added for a study of the band edges with spin–orbit coupling (methods run: r²SCAN, r²SCAN+SOC) used 49 vCPU-minutes.", "A calculation may also rest on runs that weren't added for it."]}}